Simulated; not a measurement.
{"formula": "MnFe2Br8", "space_group": "C2/m", "property": "relaxed structure and formation energy", "method": {"name": "r²SCAN+U+rVV10 (U = 1.7 eV on Mn and 2.5 eV on Fe)", "program": "dft", "known_error": "On oxides and halides with a U in our tests, it missed measured formation enthalpies by 0.03 eV per atom and volumes by 2% on average. Its competing phases and elements may have used any of our builds. Put on one zero, their energies agreed within 0.13 meV per atom in nine of ten, but about one magnetic run in fifty ended in another state."}, "notes": ["A learned potential took the relaxation's first steps, and DFT finished it. No distortion of lower symmetry was looked for, except any that an order of spins or orbitals brings, so the crystal may be unstable against one.", "The hull is built from a list of measured and predicted phases of these elements, in the same method. Most of those were relaxed by a learned potential and then loosely by DFT, which in a few left the potential's cell as it was.", "The energies of the metals with a U, and of O₂, F₂ and Cl₂, each have a shift that is fitted to measured formation enthalpies.", "A label such as Br1 counts that element's sites, in the structure's order.", "The formation energy is relative to Mn's fitted energy, Fe's fitted energy and solid Br₂.", "Our list of phases has no other structure of this formula, so none was compared.", "Its gap is called direct or indirect in the zone of the magnetic cell, which is twice as large as the crystal's primitive cell and folds its bands.", "In our tests on five chlorides and bromides, the gap in r²SCAN with a U was up to 1.5 eV too narrow.", "r²SCAN+U+rVV10 can choose the wrong magnetic order, or give one to a crystal that really has none."], "values": {"formation_energy_eV_per_atom": -0.779, "energy_above_hull_meV_per_atom": 43, "band_gap_eV": 1.88, "gap_is_direct": false, "least_direct_gap_eV": 1.89, "density_g_per_cm3": 4.03, "volume_Å3_per_atom": 30.21, "magnetic_order": "antiferromagnetic", "kind_of_order_is_decided_in_this_method": true, "net_moment_μB_per_formula_unit": 0.0, "dimensions_of_bonding": 1, "is_polar": false, "nearest_neighbours_Å": {"Fe–Br": 2.29, "Mn–Br": 2.68}, "neighbours": {"Mn": "6 Br (4 at 2.68 and 2 at 2.71 Å) [MnBr₆ octahedron]", "Fe": "4 Br (1 at 2.29, 1 at 2.37 and 2 at 2.39 Å) [FeBr₄ tetrahedron, angles 102 to 112°]", "Br1": "1 Fe at 2.37 Å and 1 Mn at 2.71 Å (Fe–Br–Mn 124°)", "Br2": "1 Fe at 2.29 Å", "Br3": "1 Fe at 2.39 Å and 1 Mn at 2.68 Å (Fe–Br–Mn 84°)"}, "shortest_distances_of_other_pairs_Å": {"Mn–Fe": 3.41}, "lowest_mixture_of_other_formulas": [{"formula": "FeBr3", "space_group": "R-3", "share_of_atoms": 0.727, "formation_energy_eV_per_atom": -0.658, "structure_is_from": "the Materials Project"}, {"formula": "MnBr2", "space_group": "P-3m1", "share_of_atoms": 0.273, "formation_energy_eV_per_atom": -1.259, "structure_is_from": "the Materials Project"}], "energy_above_that_mixture_meV_per_atom": 43}, "structure": {"cell": {"a": 13.365, "b": 7.874, "c": 6.321, "beta": 92.72}, "sites": [["Mn", "2a", 0, 0, 0], ["Fe", "4i", 0.1743, 0, 0.6241], ["Br", "4i", 0.1705, 0, 0.249], ["Br", "4i", 0.3396, 0, 0.7401], ["Br", "8j", 0.0843, 0.2352, 0.7593]], "relaxed_in": "r²SCAN+U+rVV10 (U = 1.7 eV on Mn and 2.5 eV on Fe)", "before_relaxation": {"source": "a calculated one, made by putting other elements into a structure from the Materials Project or the Crystallography Open Database and relaxing it with the learned potential PET-OMat", "space_group": "C2/m", "cell": {"a": 13.665, "b": 9.151, "c": 6.449, "beta": 90.4}, "sites": [["Mn", "2a", 0, 0, 0], ["Fe", "4i", 0.1724, 0, 0.6176], ["Br", "4i", 0.1675, 0, 0.2492], ["Br", "4i", 0.3336, 0, 0.719], ["Br", "8j", 0.0852, 0.2029, 0.764]]}}, "notes_on_the_results": {"notes": ["Through its 6 Br, Mn shares edges with 2 Fe, and corners with 2 Fe. Through its 4 Br, Fe shares an edge with 1 Mn, and a corner with 1 Mn.", "The strongest bonds, judged by their lengths, form chains, and the shortest contact between those is Br–Br at 3.88 Å.", "Occupations of the d shells' natural orbitals, out of 1 for each spin, with U = 2.5 eV on Fe and 1.7 eV on Mn: Mn, majority 1.00 × 3, 0.99 × 2 and minority 0.11, 0.10, 0.03 × 2, 0.02; Fe, majority 1.00 × 5 and minority 0.29, 0.28, 0.25, 0.14, 0.11."]}, "run_times": {"relaxation_and_ground_state": ["The learned potential PET-OMat, first guess at the structure, which DFT may not use (11 atoms): 18 s on 4 vCPUs (Intel Xeon).", "r²SCAN+U+rVV10 single point, 9 runs (11 atoms, spin-polarised): from 11 s (24 k-points, light settings) to 35 s (30 k-points) on 4 vCPUs (Intel Xeon), summing to 2.6 min.", "r²SCAN+U+rVV10 single point, 17 runs (spin-polarised, light settings): from 5 s (22 atoms, 15 k-points) to 20 s (22 atoms, 18 k-points) on 16 vCPUs, summing to 2.9 min.", "r²SCAN+U+rVV10 relaxation, 5 runs (spin-polarised): from 6 s (11 atoms, 30 k-points, 2 steps) to 51 s (22 atoms, 18 k-points, 7 steps) on 16 vCPUs, summing to 1.8 min.", "r²SCAN+U+rVV10 single point with band energies, 2 runs (22 atoms, 72 k-points, spin-polarised): 19 s (bands at 22 k-points) and 23 s (bands at 43 k-points) on 16 vCPUs (AMD EPYC).", "Together these used 99 vCPU-minutes."]}}